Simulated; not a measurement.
{"formula": "Y12MgCo6", "space_group": "Im-3", "property": "relaxed structure and formation energy", "method": {"name": "r²SCAN", "program": "dft", "known_error": "On magnetic metals in our tests, it missed measured formation enthalpies by 0.08 eV per atom and volumes by 2% on average. Its competing phases and elements may have used any of our builds. Put on one zero, their energies agreed within 0.13 meV per atom in nine of ten, but about one magnetic run in fifty ended in another state."}, "notes": ["A learned potential took the relaxation's first steps, and DFT finished it. No distortion of lower symmetry was looked for, except any that an order of spins or orbitals brings, so the crystal may be unstable against one.", "The hull is built from a list of measured and predicted phases of these elements, in the same method. Most of those were relaxed by a learned potential and then loosely by DFT, which in a few left the potential's cell as it was.", "In our tests the cohesive energies of 22 transition metals missed by 0.4 eV per atom on average, and a compound carries its elements' errors in proportion.", "The states at the Fermi level are averaged over about 0.1 eV.", "The formation energy is relative to hcp Y (ferromagnetic in r²SCAN, unlike the real metal; the moments lower that metal by about 40 meV per Y atom), hcp Mg and ferromagnetic fcc Co (lower in r²SCAN than its usual form).", "Our list of phases has no other structure of this formula, so none was compared.", "r²SCAN puts the magnetic metals Cr, Fe and Co too low in energy beside many of their compounds, so one that has been made can seem unstable, most of all where that element is among its competing phases. In our tests, the formation energies of CoSb, Co₂P, Zr₂Co, HfCo₂, FeGe, FeSi and Cr₃Si lay about 0.1 to 0.2 eV per atom above measured ones, but those of Pt's alloys with Cr or Fe (CrPt₃, FePt, FePt₃ and Fe₃Pt) lay about as far below.", "r²SCAN can give a metal moments that are too large, or that the real one lacks, and can choose the wrong order."], "structure": {"cell": {"a": 9.804}, "sites": [["Y", "24g", 0, 0.1916, 0.3053], ["Mg", "2a", 0, 0, 0], ["Co", "12e", 0.1108, 0, 0.5]], "relaxed_in": "r²SCAN", "before_relaxation": {"source": "a calculated one from the Alexandria database", "space_group": "Im-3", "cell": {"a": 9.746}, "sites": [["Y", "24g", 0, 0.1946, 0.3049], ["Mg", "2a", 0, 0, 0], ["Co", "12e", 0.112, 0, 0.5]]}}, "values": {"formation_energy_eV_per_atom": -0.062, "energy_above_hull_meV_per_atom": 26, "cohesive_energy_eV_per_atom": 4.25, "band_gap_eV": 0.0, "states_at_fermi_level_per_eV_per_atom": 1.02, "unenhanced_sommerfeld_coefficient_mJ_per_K2_per_mol_of_atoms": 2.4, "density_g_per_cm3": 5.09, "volume_Å3_per_atom": 24.8, "magnetic_order": "ferrimagnetic", "kind_of_order_is_decided_in_this_method": true, "net_moment_μB_per_formula_unit": 0.0, "dimensions_of_bonding": 3, "is_polar": false, "nearest_neighbours_Å": {"Co–Co": 2.17, "Y–Co": 2.72, "Y–Mg": 3.53}, "neighbours": {"Y": "3 Co (1 at 2.72 and 2 at 2.89 Å), 1 Mg at 3.53 Å and 4 Y at 3.58 Å", "Mg": "12 Y at 3.53 Å [icosahedron]", "Co": "1 Co at 2.17 Å and 6 Y (2 at 2.72 and 4 at 2.89 Å)"}, "lowest_mixture_of_other_formulas": [{"formula": "YCo", "space_group": "R-3m", "share_of_atoms": 0.605, "formation_energy_eV_per_atom": -0.116, "structure_is_from": "the Materials Project"}, {"formula": "Y", "share_of_atoms": 0.21}, {"formula": "Y9Mg4Co", "space_group": "P6_3/mmc", "share_of_atoms": 0.184, "formation_energy_eV_per_atom": -0.093, "structure_is_from": "OQMD"}], "energy_above_that_mixture_meV_per_atom": 26}, "notes_on_the_results": {"notes": ["The relaxed crystal is itself among the listed phases, one from Alexandria."]}, "run_times": {"relaxation_and_ground_state": ["The learned potential PET-OMat, first guess at the structure, which DFT may not use (19 atoms): 7 s on 4 vCPUs (AMD EPYC).", "r²SCAN single point, 2 runs (19 atoms): 15 s (5×5×5 k-mesh, light settings) and 21 s (3×3×3 k-mesh, spin-polarised) on 4 vCPUs (AMD EPYC).", "r²SCAN single point, 9 runs (spin-polarised): from 12 s to 70 s (both of those: 19 atoms, 5×5×5 k-mesh, light settings) on 16 vCPUs (AMD EPYC), summing to 4.9 min.", "r²SCAN relaxation, 2 runs (spin-polarised, 5 steps): 29 s (19 atoms, 5×5×5 k-mesh) and 67 s (38 atoms, 54 k-points) on 16 vCPUs (AMD EPYC).", "r²SCAN single point with band energies (19 atoms, 6×6×6 k-mesh, bands at 35 k-points, spin-polarised): 34 s on 16 vCPUs (AMD EPYC).", "Together these used 1.9 vCPU-hours."]}}